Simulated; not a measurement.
{"material": "amorphous Sn₅₂In₃₈Si₁₀ oxide", "nominal_atomic_percent": {"In": 13.52, "O": 64.41, "Si": 3.56, "Sn": 18.51}, "how_its_cells_were_made": "The learned potential PET-MAD-S 1.6 cooled 6 melts of about 103 atoms (starting temperature 3300 to 3800 K) at 73 to 84 K/ps, with its pressure corrected to DFT's, to 45% of their starting temperature, and then to 300 K in a few ps. VASP, in r²SCAN+rVV10 without spin, then relaxed each glass's atoms and volume at 0 K. Springs kept the hot anions from pairing. So fast a quench leaves more disorder than a real glass has, and the composition may really crystallise or unmix.", "cell": "Number 1 of 6. One cell's values scatter about the glass's.", "atoms_in_the_cell": {"In": 14, "O": 65, "Si": 3, "Sn": 19}, "structure": {"method": "A learned potential's quench, last relaxed in r²SCAN+rVV10 by our DFT code.", "cubic_cell_side_angstrom": 10.906, "positions_angstrom": {"In": [[2.58, 5.02, 8.88], [2.15, 5.04, 1.5], [9.83, 3.08, 7.79], [10.24, 10.89, 4.64], [1.35, 8.12, 10.89], [2.68, 7.51, 3.68], [5.05, 2.57, 6.89], [3.27, 10.51, 4.84], [1.7, 2.23, 6.01], [8.38, 10.68, 8.37], [7.83, 2.36, 10.66], [10.35, 10.81, 0.65], [10.45, 4.84, 10.51], [4.75, 8.2, 9.72]], "O": [[7.47, 8.78, 1.71], [3.26, 3.08, 4.8], [3.2, 1.16, 0.47], [4.12, 5.6, 1.24], [3.61, 0.94, 6.56], [7.52, 9.39, 6.93], [7.84, 9.83, 4.27], [2.77, 6.55, 7.29], [1.27, 6.33, 4.95], [10.69, 0.64, 2.78], [3.47, 0.94, 3.21], [8.7, 4.03, 0.43], [9.14, 4.04, 5.97], [2.16, 0.46, 8.85], [10.01, 9.85, 6.51], [6.54, 7.24, 10.4], [3.52, 3.97, 7.28], [1.1, 4.29, 6.58], [7.31, 6.37, 7.66], [9.64, 6.76, 6.6], [8.43, 1.87, 8.77], [1.29, 6.09, 10.32], [0.19, 1.59, 7.3], [10.19, 8.64, 4.11], [2.81, 8.53, 5.6], [3.38, 8.45, 0.37], [4.69, 3.29, 2.49], [7.64, 9.61, 10.02], [4.84, 5.6, 5.28], [10.16, 8.66, 0.83], [6.09, 1.76, 4.92], [3.99, 8.98, 7.89], [9.61, 5.85, 3.66], [2.55, 9.45, 3.1], [1.42, 10.15, 0.49], [0.15, 1.93, 0.48], [0.36, 3.14, 4.4], [7.01, 4.64, 4.06], [8.43, 0.61, 0.82], [6.13, 1.51, 0.68], [1.3, 0.14, 5.55], [1.28, 7.09, 2.02], [6.61, 5.48, 1.74], [6.72, 3.74, 6.59], [5.27, 9.79, 4.87], [5.07, 10.25, 10.08], [4.32, 6.15, 9.42], [2.89, 3.66, 10.62], [0.72, 3.51, 9.23], [1.43, 8.72, 8.0], [10.28, 10.53, 9.29], [6.1, 0.6, 7.52], [8.62, 1.15, 5.59], [9.15, 6.43, 1.18], [9.42, 4.95, 8.64], [0.11, 4.48, 1.64], [4.88, 7.36, 3.2], [5.24, 10.04, 2.0], [6.06, 3.77, 10.3], [8.86, 3.01, 3.07], [3.06, 5.4, 3.54], [4.41, 2.03, 9.01], [7.28, 7.3, 4.84], [9.29, 7.4, 9.23], [2.13, 2.99, 2.33]], "Si": [[8.9, 6.38, 8.04], [3.42, 2.55, 3.24], [2.71, 8.17, 7.16]], "Sn": [[8.36, 7.95, 0.01], [0.61, 10.54, 7.7], [3.25, 10.26, 1.43], [0.08, 2.6, 2.49], [7.79, 2.86, 4.9], [2.87, 5.12, 5.71], [6.26, 8.75, 3.41], [5.07, 5.3, 3.1], [10.71, 5.0, 5.18], [4.23, 0.14, 8.39], [1.7, 1.96, 10.15], [6.76, 10.9, 5.68], [6.71, 5.64, 5.92], [10.31, 7.45, 2.55], [8.42, 4.81, 2.29], [4.6, 2.56, 0.07], [8.8, 8.4, 5.66], [5.61, 5.58, 10.85], [6.66, 10.48, 0.66]]}}, "density": {"method": "The volume that VASP's r²SCAN+rVV10 gave after the learned potential's quench.", "known_error": "It was 4% from the measured density (root mean square) in 45 oxide glasses and dense films.", "g_per_cm3": 6.38}, "thermal_conductivity": {"method": "Calculated by the harmonic theory of Allen and Feldman, in r²SCAN+rVV10 without spin, by our plane-wave PAW DFT code. That relaxed the cell's atoms again at its volume, to 0.003 eV/Å, and found its force constants by perturbation theory, at 500 eV and Γ. They were interpolated to 4×4×4 wavevectors, with the long-ranged forces of the Born charges. A mode's diffusivity sums its couplings to the others by the heat flux, and we gave that sum's delta function a Gaussian's standard deviation of 1.1 meV, which is four spacings of the lower half of the modes. The modes have Bose–Einstein statistics, and the structure is frozen at every temperature. Anharmonicity, the long free paths of sound waves, any electrons' heat and a film's interfaces are left out.", "known_error": "It usually reads low, and it failed its check on films. For about 55 bulk oxide glasses at room temperature, it gave a median 0.8 of the measured value, and 0.65 to 1.1 for eight in ten. About a quarter of those were measured as diffusivities, which we multiplied by our own heat capacities. For 19 oxide and nitride films the median was 0.8 too, but that range was 0.5 to 1.6, and it predicted the changes between one laboratory's films no better than assuming none. In–Zn and In–Ga–Zn oxides read 0.45 to 0.75, and no oxide of Hf or Zr could be checked. Other temperatures are nearly unchecked, and the cold values can be much lower still, as Si₃N₄'s was at 100 K.", "cautions": ["Some of these results are doubtful; see the notes after them."], "at_300_k_w_per_m_k": 0.743, "along_x_y_and_z_at_300_k_w_per_m_k": [0.739, 0.81, 0.681], "by_temperature_w_per_m_k": {"100 K": 0.404, "150 K": 0.539, "200 K": 0.633, "250 K": 0.698, "300 K": 0.743, "400 K": 0.798, "500 K": 0.829, "600 K": 0.847}, "notes_on_the_results": {"cautions": ["In this cell, the Bragg reflections are near or over our limit for a glass, so there may be some crystalline order."]}}, "dielectric_response": {"method": "Perturbation theory in r²SCAN+rVV10 by our DFT code, on a shifted 2×2×2 mesh, with the ions' part from the harmonic modes at Γ. One soft mode can dominate that part in a cell.", "known_error": "These weren't themselves checked against measurements. In 356 oxide cells both constants were a median 2% above those of a method in VASP, whose static constant erred by about 25% against measured oxides. That one was 1.6 to 1.8 times too high for five of nine films with much La or Zr, and only 0.4 to 0.6 of the four highest measured constants, those of Nb₂O₅, SrTa₂O₆, LaLuO₃ and a bismuth borate.", "electronic_dielectric_constant": 4.14, "static_dielectric_constant": 14.2, "mean_born_charges_e": {"In": 3.36, "O": -2.06, "Si": 3.36, "Sn": 4.05}}, "run_times": ["r²SCAN+rVV10 relaxation, perturbation theory with a field and Allen–Feldman sums in our DFT code (101 atoms): 696 s on 16 vCPUs (AMD EPYC)."]}